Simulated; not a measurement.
{"formula": "Mo2C", "space_group": "P-31m", "property": "dilute substitutional solute", "of": {"solute": "O", "on_the_site_of": "C"}, "method": {"name": "r²SCAN supercell, relaxed in a fixed cell and corrected for its strain", "program": "dft", "known_error": "In pure non-magnetic metals, plain r²SCAN missed 22 measured heats of solution by 0.13 eV on average and up to 0.5, 32 changes of volume by 0.6 Å³ and up to 3.8, with transition metals' the worst, and 18 bindings with a vacancy by 0.07 eV and up to 0.2, and all three heats at saturation were 0.3 to 0.7 eV too high; no compound was checked."}, "notes": ["One atom of O took the place of one of C in a supercell of 72 atoms that repeats every 9.5 Å, and the atoms were relaxed in the fixed cell. Each of two unlike sites was calculated.", "An element's sites are numbered in the order in which the structure lists them."], "structure": {"cell": {"a": 5.214, "c": 4.756}, "sites": [["Mo", "6k", 0.3333, 0, 0.2485], ["C", "1a", 0, 0, 0], ["C", "2d", "1/3", "2/3", 0.5]], "relaxed_in": "r²SCAN", "starting_structure": "a calculated one from the Open Quantum Materials Database"}, "values": {"replaces": "C", "site": ["C", "2d", "1/3", "2/3", 0.5], "heat_of_solution_from_its_element_eV": -1.46, "chemical_potential_of_the_replaced_atom_for_that_heat_from_its_element_eV": -0.34, "heat_of_solution_at_saturation_eV": 1.71, "change_of_volume_Å3_per_solute_atom": 0.9}, "ground_state": {"method": "r²SCAN", "program": "dft", "energy_above_hull_meV_per_atom": 19, "magnetic_order": "none"}, "notes_on_the_results": {"notes": ["Its heat of solution on C2 is −1.46 eV, counted from O₂ molecules, so dissolving it gives off heat. That is for the growth of the host that favours the solute most, with a chemical potential, counted from the element at 0 K, of −0.34 eV for C, in equilibrium with elemental Mo. The heat would be −1.45 eV on C1. At saturation the heat on C2 is 1.71 eV, with chemical potentials, counted from the elements at 0 K, of −3.16 eV for O and −0.34 eV for C, in equilibrium with elemental Mo and solid MoO₂ from the Materials Project. The higher the heat at saturation, the less dissolves there. The other elements' sites weren't calculated, and may be cheaper.", "With the O on C2, relaxing moves the nearest atoms: 6 Mo by 0.05 Å outwards. The O stays on the site, and as nearest neighbours has 6 Mo at 2.16 Å. By the cell's stress and the host's bulk modulus, each atom of O would swell the crystal by 0.9 Å³, or 7% of a mean atom's volume. This state has no moments, and no run started with one on the solute.", "On C1 the O would change the volume by +0.2 Å³, and has 6 Mo at 2.14 Å.", "No site between the atoms was calculated. Each cell was relaxed again after the O had been pushed 0.3 Å off its place, so that no symmetry could hold it. That gained no more than 0.02 eV. A lower form may still have been missed. Zero-point motion and the entropy of vibrations are left out.", "The remaining notes are on the crystal's structure and ground state.", "The crystal lies 19 meV per atom above another structure of this formula, one from the Materials Project in space group Pbcn."]}, "run_times": {"this_property": ["Choice of a supercell: 2 s on 16 vCPUs (AMD EPYC).", "r²SCAN single point, 2 runs (9 atoms, 1,536 k-points): 3 s each on one H100 GPU.", "r²SCAN single point, 3 runs: from 9 s (9 atoms, 1,536 k-points) to 2.1 min (72 atoms, 192 k-points) on 16 vCPUs, summing to 3.4 min.", "r²SCAN single point, 2 runs (72 atoms, 3×3×3 k-mesh, spin-polarised): 1.9 to 3.1 min each on 4 vCPUs.", "r²SCAN relaxation in a fixed cell (72 atoms, 3×3×3 k-mesh, 6 steps): 4 s on one H100 GPU.", "r²SCAN relaxation in a fixed cell, 2 runs (72 atoms, 3×3×3 k-mesh, 5 steps): 67 to 91 s each on 4 vCPUs (AMD EPYC 9R45).", "r²SCAN relaxation in a fixed cell, 3 runs (72 atoms, 3×3×3 k-mesh): from 2.5 min (6 steps) to 4.2 min (8 steps) on 16 vCPUs, summing to 9.2 min.", "Together these used 3.9 vCPU-hours and 9 s of an H100.", "Its runs, timed or not, include those on the perfect crystal, but not any shared ones behind its elements' energies and its competing phases."]}}